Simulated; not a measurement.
{"formula": "InAlP2", "space_group": "P-4m2", "property": "a dopant's or impurity's charge states, levels and formation energy", "of": {"defect": "Sn on P's site"}, "series": ["Guests on P's site in InAlP2 (P-4m2)", "Sn on P's site in different crystals"], "results": {"r²SCAN": {"method": {"name": "r²SCAN supercell at one k-point, searched from several starting structures in PBEsol, corrected for its size, and set against HSE06's band edges, with the energies of the states that are stable or nearly so from a larger supercell of 96 atoms", "program": "VASP 6.6.1 for the supercells and the alignment of the band edges, and our DFT code for the host's permittivities, gap in HSE06 and competing phases, with our own scripts for the search, the relaxations and the size correction", "known_error": "As it's run here, 23 levels of single acceptors were 0.20 eV from measured ones on average, or 48% of their mean depth, and mostly too deep. It gave no value for 1 more, which may be the harder ones. The tests of the method as it's run here weren't blind: the calculation, and our rules for which values count, were refined after results on those cases had been seen, though nothing was fitted to them. With earlier builds and no larger supercell, a blind test missed our pass mark on 15 acceptors, whose depths were 0.20 eV from measured ones on average (75% of the mean depth), and mostly too large. Formation energies were checked only for 8 interstitial 3d metals in Si, and were 0.43 eV (16%) from measured ones on average, and mostly too low.", "formation_energies": "They are VASP's, all raised by 0.01 eV, which is our DFT code's difference from it on single points at a charge of −1, each with its own elements. That is because VASP's PAW files here are lighter."}, "values": {"host_band_gap_in_HSE06_eV": 2.27, "stable_charges": [2, 1, 0, -1], "transition_levels": [{"charges": "+2/+1", "above_valence_band_eV": 0.05, "below_conduction_band_eV": 2.21}, {"charges": "+1/0", "above_valence_band_eV": 0.48, "below_conduction_band_eV": 1.79}, {"charges": "0/-1", "above_valence_band_eV": 0.98, "below_conduction_band_eV": 1.29}], "formation_energy_with_fermi_level_at_valence_band_top_eV": {"+3": 1.78, "+2": 1.37, "+1": 1.42, "0": 1.9, "-1": 2.87}, "formation_energy_with_fermi_level_in_mid_gap_eV": 1.74, "growth_for_these_energies": {"favours_the_defect": "most", "chemical_potentials_from_elements_at_0_K_eV": {"Sn": 0.0, "P": -0.76}, "in_equilibrium_with": ["the phases into which the crystal would decompose, in its place", "elemental In", "elemental Sn", "solid InP from the Materials Project"]}, "unpaired_electrons": {"+2": 1, "+1": 0, "0": 1, "-1": 0}, "capture_of_a_carrier": {"charge_before": 0, "captures": "electron", "zero_phonon_line_eV": 1.29, "relaxation_energy_eV": 0.27, "mean_phonon_energy_meV": 28, "huang_rhys_factor": 9.7, "classical_barrier_to_nonradiative_capture_eV": 0.94, "emission_peak_if_radiative_eV": 1.01, "emission_width_at_300_K_eV": 0.29}}, "bader_charges": {"method": "Bader's partition of r²SCAN's density in our DFT code, on VASP's structures and spins, in units of e. They are usually much smaller than formal charges.", "by_the_cell's_charge": {"+2": {"guest": -0.5, "atom_that_it_replaces": -1.59, "nearest_neighbours": [{"element": "In", "count": 2, "mean_charge": 0.8, "in_the_perfect_crystal": 0.97}, {"element": "Al", "count": 2, "mean_charge": 2.11, "in_the_perfect_crystal": 2.2}]}, "+1": {"guest": -0.86, "atom_that_it_replaces": -1.59, "nearest_neighbours": [{"element": "In", "count": 2, "mean_charge": 0.79, "in_the_perfect_crystal": 0.97}, {"element": "Al", "count": 2, "mean_charge": 2.13, "in_the_perfect_crystal": 2.2}]}, "0": {"guest": -1.07, "atom_that_it_replaces": -1.59, "nearest_neighbours": [{"element": "In", "count": 2, "mean_charge": 0.75, "in_the_perfect_crystal": 0.97}, {"element": "Al", "count": 2, "mean_charge": 2.11, "in_the_perfect_crystal": 2.2}]}, "−1": {"guest": -1.22, "atom_that_it_replaces": -1.59, "nearest_neighbours": [{"element": "In", "count": 2, "mean_charge": 0.7, "in_the_perfect_crystal": 0.97}, {"element": "Al", "count": 2, "mean_charge": 2.09, "in_the_perfect_crystal": 2.2}]}}}, "second_code": {"method": "Our DFT code repeated the stable states in r²SCAN as single points on VASP's structures and spins, with its own PAW files and its own energies of the elements. It then searched each for a lower electronic state, with the spin free and the atoms held. The structures, the band edges, any change in a larger supercell and any hydrogen-like estimate are taken from the first calculation, so those aren't checked.", "levels_above_valence_band": {"(+2/+1)": {"VASP_eV": 0.05, "dft_eV": 0.05, "difference_as_percent_of_the_gap": 0.1}, "(+1/0)": {"VASP_eV": 0.48, "dft_eV": 0.48, "difference_as_percent_of_the_gap": 0.2}, "(0/−1)": {"VASP_eV": 0.98, "dft_eV": 0.97, "difference_as_percent_of_the_gap": -0.4}}, "formation_energy_from_the_elements_in_mid_gap": {"VASP_eV": 2.48, "dft_eV": 2.5, "difference_as_percent": 0.5}, "search_by_charge": {"+2": "It found no state more than 0.05 eV lower.", "+1": "It found no state more than 0.05 eV lower.", "0": "It found no state more than 0.05 eV lower.", "−1": "It found no state more than 0.05 eV lower."}}, "g0w0": {"method": "Our DFT code ran G₀W₀ from r²SCAN, without spin–orbit coupling, on the host's own cell, with a k-mesh of 4×4×3, and on the defect's closed shells, with the supercell's 48 sites and one k-point. A closed shell's quasiparticle gives the level with the atoms held, and our own code corrects that for the cell's size, taking its charge as a point. VASP's energy of the relaxation that follows is added where an electron leaves, and subtracted where one arrives. A level that takes several electrons at once is the mean of its steps. These levels weren't converged in the cell's size or checked against measurements, and a d or f level can depend strongly on the functional from which G₀W₀ starts.", "host's_gap_eV": 2.49, "levels": {"(+2/+1)": {"r²SCAN's_level_as_percent_of_HSE06's_gap": 2, "G₀W₀'s_level_above_its_valence_band_eV": 0.02, "as_percent_of_its_gap": 1, "steps": [{"from_charge": 1, "to_charge": 2, "G₀W₀'s_level_with_the_atoms_held_eV": -0.33, "r²SCAN's_relaxation_energy_eV": 0.17, "change_in_a_larger_supercell_eV": 0.18}]}, "(+1/0)": {"r²SCAN's_level_as_percent_of_HSE06's_gap": 21, "G₀W₀'s_level_above_its_valence_band_eV": 0.56, "as_percent_of_its_gap": 22, "steps": [{"from_charge": 1, "to_charge": 0, "G₀W₀'s_level_with_the_atoms_held_eV": 0.86, "r²SCAN's_relaxation_energy_eV": 0.29, "change_in_a_larger_supercell_eV": -0.01}]}, "(0/−1)": {"r²SCAN's_level_as_percent_of_HSE06's_gap": 43, "G₀W₀'s_level_above_its_valence_band_eV": 1.03, "as_percent_of_its_gap": 41, "steps": [{"from_charge": -1, "to_charge": 0, "G₀W₀'s_level_with_the_atoms_held_eV": 0.94, "r²SCAN's_relaxation_energy_eV": 0.21, "change_in_a_larger_supercell_eV": -0.12}]}}}}, "HSE06": {"method": {"name": "HSE06 supercell at one k-point, with the atoms relaxed from where r²SCAN left them after a search in PBEsol, and corrected for its size, with r²SCAN's changes of energy in a larger supercell of 96 atoms", "program": "Our DFT code, after the semilocal runs in VASP 6.6.1, with our own scripts for the search, the relaxations and the size correction", "known_error": "As it's run here, 22 levels of single acceptors were 0.12 eV from measured ones on average, or 29% of their mean depth. It gave no value for 2 more, which may be the harder ones. The tests of the method as it's run here weren't blind: the calculation, and our rules for which values count, were refined after results on those cases had been seen, though nothing was fitted to them."}, "values": {"host_band_gap_eV": 2.27, "stable_charges": [1, 0, -1], "transition_levels": [{"charges": "+1/0", "above_valence_band_eV": 0.48, "below_conduction_band_eV": 1.79}, {"charges": "0/-1", "above_valence_band_eV": 0.9, "below_conduction_band_eV": 1.36}], "capture_of_a_carrier": {"charge_before": 0, "captures": "electron", "zero_phonon_line_eV": 1.36, "relaxation_energy_eV": 0.27, "mean_phonon_energy_meV": 29, "huang_rhys_factor": 9.3, "classical_barrier_to_nonradiative_capture_eV": 1.12, "emission_peak_if_radiative_eV": 1.09, "emission_width_at_300_K_eV": 0.29}}}, "DD-RSH-CAM": {"method": {"name": "DD-RSH-CAM supercell at one k-point, with the atoms relaxed from where r²SCAN left them after a search in PBEsol, and corrected for its size, with r²SCAN's changes of energy in a larger supercell of 96 atoms", "program": "Our DFT code, after the semilocal runs in VASP 6.6.1, with our own scripts for the search, the relaxations and the size correction", "known_error": "As it's run here, 20 levels of single acceptors were 0.53 eV from measured ones on average, or 122% of their mean depth, and mostly too deep. We count that as a miss. It gave no value for 4 more, which may be the harder ones. The tests of the method as it's run here weren't blind: the calculation, and our rules for which values count, were refined after results on those cases had been seen, though nothing was fitted to them."}, "values": {"host_band_gap_eV": 2.38, "stable_charges": [2, 1, 0, -1], "transition_levels": [{"charges": "+2/+1", "above_valence_band_eV": 0.06, "below_conduction_band_eV": 2.32}, {"charges": "+1/0", "above_valence_band_eV": 0.59, "below_conduction_band_eV": 1.78}, {"charges": "0/-1", "above_valence_band_eV": 1.02, "below_conduction_band_eV": 1.36}]}}}, "formation_energy_from_the_elements_in_mid_gap": {"about": "The guest comes from its element at 0 K, and any atom that it replaces returns to its own, so no compound limits their chemical potentials. The Fermi level is in the middle of HSE06's gap, and each method has its own lowest charge there. The elements have r²SCAN's structures and magnetic orders in each method, but for weak moments and moves worth under 0.05 eV, and any change that r²SCAN found in a larger supercell is added in each. Unless it's noted otherwise, the r²SCAN and rev-vdW-DF2 values are VASP's, shifted by our DFT code's difference from it on single points in r²SCAN. The HSE06 value comes from the same code and supercells as its levels, with no dispersion forces. The rev-vdW-DF2 value comes from single points in VASP on r²SCAN's structures and spins, at each charge within 0.5 eV of the lowest in r²SCAN. HSE06's and rev-vdW-DF2's formation energies haven't been checked against measurements.", "r²SCAN": {"program": "VASP, shifted towards our DFT code", "charge": -1, "energy_eV": 2.5}, "HSE06": {"program": "our DFT code", "charge": -1, "energy_eV": 2.45, "by_charge_with_fermi_level_at_valence_band_top_eV": {"+1": 2.2, "0": 2.68, "−1": 3.58}}, "rev-vdW-DF2": {"program": "VASP, shifted towards our DFT code", "charge": -1, "energy_eV": 2.23}, "agreement": {"on_the_sign": "they agree", "spread_eV": 0.27, "spread_as_percent_of_the_mean_size": 11}}, "explaining_quantities": {"about": "These are for the first supercell, and the charges that came out stable, except those whose energy is only an estimate. Each functional relaxes from the last one's structure, and stops once it's predicted to gain under 8 meV more (16 in r²SCAN, after its first step), so distances may be a few hundredths of an Å off its own minimum, or still the last one's. One k-point can split bonds that should be equal, by as much as 6% for a soft centre in a narrow gap, and so a splitting of that size doesn't show a real distortion. A guest's move off its site may be false too. Orbitals are Kohn–Sham ones at the supercell's one k-point, which misses the band edges, and count from that functional's own valence-band top with no correction for the cell's charge, so they aren't transition levels. The nearest atoms needn't all be bonded.", "host_band_edges_on_r²SCAN's_structure_with_the_mean_potentials_aligned": {"r²SCAN": {"valence_band_top_eV": 0.0, "conduction_band_bottom_eV": 1.92}, "HSE06": {"valence_band_top_eV": -0.27, "conduction_band_bottom_eV": 2.0}}, "host_static_permittivity_in_r²SCAN_principal_values": [10.9, 10.9, 11.0], "r²SCAN": {"moments_and_shares": "within VASP's atomic spheres", "nearest_atoms_of_the_replaced_atom_Å": {"Al": [2.39, 2.39], "In": [2.54, 2.54]}, "by_charge": {"+2": {"nearest_atoms_Å": {"Al": [2.65, 2.73], "In": [2.92, 2.96]}, "guest_off_its_site_Å": 0.28, "largest_move_of_a_host_atom_Å": 0.45, "the_cell's_moment_μB": 1, "moment_on_the_guest_μB": 0.21, "highest_filled_orbital": {"eV": -0.19, "percent_on_the_guest": 26}, "lowest_empty_orbital": {"eV": 0.16, "percent_on_the_guest": 37}}, "+1": {"nearest_atoms_Å": {"Al": [2.59, 2.6], "In": [2.88, 2.91]}, "guest_off_its_site_Å": 0.24, "largest_move_of_a_host_atom_Å": 0.34, "the_cell's_moment_μB": 0, "highest_filled_orbital": {"eV": -0.12, "percent_on_the_guest": 30}, "lowest_empty_orbital": {"eV": 0.56, "percent_on_the_guest": 34}}, "0": {"nearest_atoms_Å": {"Al": [2.57, 2.58], "In": [2.77, 2.78]}, "guest_off_its_site_Å": 0.14, "largest_move_of_a_host_atom_Å": 0.26, "the_cell's_moment_μB": 1, "moment_on_the_guest_μB": 0.21, "highest_filled_orbital": {"eV": 0.25, "percent_on_the_guest": 31}, "lowest_empty_orbital": {"eV": 0.85, "percent_on_the_guest": 32}}, "-1": {"nearest_atoms_Å": {"Al": [2.55, 2.55], "In": [2.68, 2.68]}, "guest_off_its_site_Å": 0.06, "largest_move_of_a_host_atom_Å": 0.19, "the_cell's_moment_μB": 0, "highest_filled_orbital": {"eV": 0.61, "percent_on_the_guest": 31}, "lowest_empty_orbital": {"eV": 2.18, "percent_on_the_guest": 1}}}}, "HSE06": {"moments_and_shares": "Hirshfeld's and Voronoi's, in our DFT code", "nearest_atoms_of_the_replaced_atom_Å": {"Al": [2.39, 2.39], "In": [2.54, 2.54]}, "by_charge": {"+1": {"nearest_atoms_Å": {"Al": [2.6, 2.61], "In": [2.9, 2.93]}, "guest_off_its_site_Å": 0.25, "largest_move_of_a_host_atom_Å": 0.35, "the_cell's_moment_μB": 0, "highest_filled_orbital": {"eV": -0.13, "percent_on_the_guest": 22}, "lowest_empty_orbital": {"eV": 1.03, "percent_on_the_guest": 30}}, "0": {"nearest_atoms_Å": {"Al": [2.58, 2.58], "In": [2.76, 2.77]}, "guest_off_its_site_Å": 0.13, "largest_move_of_a_host_atom_Å": 0.26, "the_cell's_moment_μB": 1, "moment_on_the_guest_μB": 0.31, "highest_filled_orbital": {"eV": 0.3, "percent_on_the_guest": 26}, "lowest_empty_orbital": {"eV": 1.21, "percent_on_the_guest": 27}}, "-1": {"nearest_atoms_Å": {"Al": [2.56, 2.56], "In": [2.65, 2.65]}, "guest_off_its_site_Å": 0.02, "largest_move_of_a_host_atom_Å": 0.19, "the_cell's_moment_μB": 0, "highest_filled_orbital": {"eV": 0.57, "percent_on_the_guest": 25}, "lowest_empty_orbital": {"eV": 2.57, "percent_on_the_guest": 1}}}}, "DD-RSH-CAM": {"moments_and_shares": "Hirshfeld's and Voronoi's, in our DFT code", "nearest_atoms_of_the_replaced_atom_Å": {"Al": [2.39, 2.39], "In": [2.54, 2.54]}, "by_charge": {"+2": {"nearest_atoms_Å": {"Al": [2.63, 2.76], "In": [2.97, 3.01]}, "guest_off_its_site_Å": 0.31, "largest_move_of_a_host_atom_Å": 0.48, "the_cell's_moment_μB": 1, "moment_on_the_guest_μB": 0.33, "highest_filled_orbital": {"eV": -0.16, "percent_on_the_guest": 21}, "lowest_empty_orbital": {"eV": 0.72, "percent_on_the_guest": 28}}, "+1": {"nearest_atoms_Å": {"Al": [2.6, 2.61], "In": [2.91, 2.94]}, "guest_off_its_site_Å": 0.26, "largest_move_of_a_host_atom_Å": 0.35, "the_cell's_moment_μB": 0, "highest_filled_orbital": {"eV": -0.11, "percent_on_the_guest": 22}, "lowest_empty_orbital": {"eV": 1.21, "percent_on_the_guest": 30}}, "0": {"nearest_atoms_Å": {"Al": [2.58, 2.59], "In": [2.79, 2.79]}, "guest_off_its_site_Å": 0.13, "largest_move_of_a_host_atom_Å": 0.27, "the_cell's_moment_μB": 1, "moment_on_the_guest_μB": 0.31, "highest_filled_orbital": {"eV": 0.36, "percent_on_the_guest": 27}, "lowest_empty_orbital": {"eV": 1.42, "percent_on_the_guest": 28}}, "-1": {"nearest_atoms_Å": {"Al": [2.57, 2.57], "In": [2.66, 2.66]}, "guest_off_its_site_Å": 0.03, "largest_move_of_a_host_atom_Å": 0.2, "the_cell's_moment_μB": 0, "highest_filled_orbital": {"eV": 0.62, "percent_on_the_guest": 25}, "lowest_empty_orbital": {"eV": 2.69, "percent_on_the_guest": 1}}}}}, "structure": {"host": {"relaxed_in": "r²SCAN", "relaxed_by": "our DFT code", "cell": {"a": 4.016, "c": 5.694}, "sites": [["In", "1a", 0, 0, 0], ["Al", "1c", 0.5, 0.5, 0.5], ["P", "2g", 0, 0.5, 0.2724]], "starting_structure": "a calculated one, made by putting other elements into a structure from the Materials Project or the Crystallography Open Database and relaxing it with the learned potential PET-OMat"}, "defect_in_r²SCAN": {"supercell_vectors_Å": [[-4.016, -8.033, -5.694], [4.016, -8.033, 5.694], [-8.033, 4.016, 5.694]], "the_16_nearest_atoms_from_the_guest_by_charge_Å": {"+2": [["Al", 2.3, 0.02, 1.32], ["Al", -2.43, 0.02, 1.24], ["In", -0.09, -2.0, -2.13], ["In", -0.08, 2.04, -2.14], ["P", -2.06, -2.01, 2.35], ["P", -2.08, 2.04, 2.38], ["P", 2.03, -2.05, 2.42], ["P", 2.03, 2.07, 2.42], ["P", -0.03, -3.82, -0.27], ["P", -0.04, 3.82, -0.26], ["P", 4.05, 0.03, -0.24], ["P", -4.15, 0.0, -0.34], ["In", -0.03, -1.98, 3.89], ["In", -0.03, 2.01, 3.9], ["P", 2.04, -2.0, -3.43], ["P", 2.04, 1.99, -3.44]], "+1": [["Al", -2.29, 0.01, 1.21], ["Al", 2.28, 0.01, 1.25], ["In", -0.04, -1.97, -2.1], ["In", -0.02, 1.99, -2.12], ["P", -2.07, -2.02, 2.42], ["P", 2.06, -2.04, 2.44], ["P", 2.05, 2.05, 2.44], ["P", -2.09, 2.03, 2.43], ["P", -0.03, 3.8, -0.24], ["P", 0.0, -3.81, -0.24], ["P", 4.12, 0.02, -0.19], ["P", -4.12, -0.02, -0.27], ["In", -0.01, -1.99, 3.9], ["In", -0.02, 2.01, 3.91], ["P", 2.07, -2.01, -3.41], ["P", 2.09, 1.99, -3.42]], "0": [["Al", -2.23, 0.01, 1.28], ["Al", 2.22, 0.01, 1.31], ["In", -0.03, -2.04, -1.88], ["In", -0.01, 2.04, -1.89], ["P", -2.06, -2.03, 2.51], ["P", 2.07, -2.03, 2.52], ["P", -2.08, 2.04, 2.51], ["P", 2.05, 2.04, 2.53], ["P", -0.02, 3.93, -0.14], ["P", 0.01, -3.94, -0.13], ["P", 4.11, 0.02, -0.1], ["P", -4.11, -0.01, -0.15], ["P", 2.05, -2.03, -3.29], ["P", 2.06, 2.01, -3.31], ["P", -2.07, 2.02, -3.32], ["P", -2.08, -2.04, -3.31]], "-1": [["Al", 2.17, 0.01, 1.35], ["Al", -2.18, 0.0, 1.33], ["In", -0.02, -2.07, -1.7], ["In", 0.0, 2.07, -1.7], ["P", -2.06, -2.03, 2.58], ["P", 2.06, -2.02, 2.59], ["P", 2.06, 2.04, 2.58], ["P", -2.07, 2.04, 2.58], ["P", 0.01, -4.03, -0.05], ["P", -0.02, 4.03, -0.06], ["P", 4.1, 0.02, -0.02], ["P", -4.1, -0.02, -0.07], ["P", 2.02, -2.04, -3.21], ["P", -2.04, 2.03, -3.21], ["P", 2.03, 2.04, -3.22], ["P", -2.05, -2.05, -3.21]]}}}, "notes": {"on all the methods": ["Charges from +3 to −1 were calculated, in a supercell of 48 atoms whose images lie 10.6 Å apart. There, at one mean-value k-point, away from Γ, VASP relaxed 51 defect structures with PBEsol, and then, with r²SCAN, the best at each charge that the defect held. A relaxation stops, often at its first step in the second functional, once it is predicted to gain under 4 meV more in the first or 8 meV in the second (16 after its first step), and that gain is counted. One that runs out of steps may have up to 50 meV left. The size correction (after Kumagai and Oba) uses a static permittivity of 10.9 to 11.0 by axis. Of the structures in PBEsol, 24 began from random distortions, at charges of +2, +1, 0 and −1. Where PBEsol left other forms near the best there, the lowest few were relaxed in r²SCAN too. That stage found no clearly lower state that is counted. Since the first supercell's size can decide between close structures, one more of them, at a charge of +1, was relaxed in r²SCAN in a larger one too. No clearly lower state came of that.", "Only the nearest neighbours are listed, so longer bonds may be left out.", "Every value leaves out spin–orbit coupling, which in r²SCAN narrows the host's gap by 0.05 eV (3%).", "The host was relaxed with its symmetry kept. On a coarser k-mesh that both codes took, VASP's gap with the supercell's PAW files differs from our DFT code's in HSE06 by +0.003 eV (+0.1%), and in DD-RSH-CAM by +0.011 eV (+0.5%).", "DD-RSH-CAM's share of exact exchange comes from the electronic permittivity in r²SCAN, and wasn't made self-consistent. Fitted to the screening in the random-phase approximation on r²SCAN's bands, its inverse range is 1.22 Å⁻¹.", "The search can still miss a lower structure. In 91 settled defects of a random sample, twelve further random starting structures at each charge that they held lowered the least energy at some Fermi level by over 0.1 eV in 11, in r²SCAN's first supercell. The median of those falls was 0.4 eV (17% of the gap), and the largest 1.9 eV. Counting unstable charges too, 27 of 424 states fell by over 0.1 eV. This record's values include no such further random structures.", "To scale any error here, 0.1 eV is 4.4% of this crystal's gap in HSE06. The tests and other runs of ours that the methods' notes cite mostly used earlier builds of the programs."], "on r²SCAN": ["Aligned by the mean electrostatic potential, HSE06's valence-band top lies 0.27 eV below r²SCAN's, and its conduction-band bottom 0.08 eV above r²SCAN's, whose gap is 1.92 eV with the supercell's settings. Unless it is said below, a deep level stays put while those edges move, so its depth changes by that edge's shift.", "With r²SCAN, VASP also relaxed the states that are stable or nearly so in a larger supercell, of 96 atoms whose images lie 13.9 Å apart, and corrected them likewise. That changed their energies by −0.09 eV at +2, +0.09 eV at +1, +0.07 eV at 0, +0.10 eV at 0 with the hole trapped and −0.05 eV at −1. The results include those changes, while the structures and the relaxation that follows a capture are the first cell's. Any other charge takes the change of the nearest one that was repeated without a trapped carrier. Counting from the valence-band top, the first cell alone gave (+1/0) at 0.49 eV; (0/−1) at 1.10 eV. A still larger cell might move (+2/+1) and (0/−1) by up to as much again, either way.", "At a charge of −1, it has 2 Al at 2.55 Å and 2 In at 2.68 Å, where P had 2 Al at 2.39 Å and 2 In at 2.54 Å. At a charge of 0, with one unpaired electron and 35% of the atoms' spin on one Sn, it has 2 Al at 2.57 Å and 2 In at 2.78 Å, where P had 2 Al at 2.39 Å and 2 In at 2.54 Å. At a charge of +1, it has 2 Al at 2.60 Å and 2 In at 2.90 Å, where P had 2 Al at 2.39 Å and 2 In at 2.54 Å. At a charge of +2, with one unpaired electron and 39% of the atoms' spin on one Sn, it has 2 Al at 2.65 to 2.73 Å and 2 In at 2.92 to 2.96 Å, where P had 2 Al at 2.39 Å and 2 In at 2.54 Å, and lies 0.3 Å off the site.", "These energies put the crystal 14 meV per atom above its competing phases of other formulas, which is within the functional's error, so it is taken as level with them, which narrows the chemical potentials' range or fixes them.", "At a charge of 0 the defect can capture an electron from the conduction-band bottom, which frees 1.29 eV. The atoms then move, by 2.4 amu^½ Å in mass-weighted distance, and give 0.27 eV to phonons, so the emission peaks at 1.01 eV. Of that relaxation, 0.06 eV is the correction for the cell's size, mostly for the ions' polarisation beyond it. The motion and its forces are only those within the cell. By the forces that set off that motion, the phonons' mean energy is 28 meV, and so the Huang–Rhys factor is 9.7. That makes the band 0.21 eV wide at half its height in the cold, and 0.29 eV at 300 K. The two states' parabolas cross 0.94 eV up, which is the classical barrier to capture without light. Any error in HSE06's gap passes into these energies. Stiff modes rule the phonons' mean energy, so the Huang–Rhys factor is a lower bound. In our tests of an earlier version of this method in GaN, emission peaks were 0.15 to 0.9 eV too low, or 4 to 26% of its gap.", "That near the valence-band top, and at so high a charge, (+2/+1) may not lie in the gap at all, given the error of the correction for the cell's size.", "At a charge of +3, where it isn't stable, the last carriers may be the band's own, which only so small a cell holds near the defect. The size correction reaches 1.6 eV in the first supercell, so the energy at a charge of +3 is less sure. The level (+2/+1) lies inside r²SCAN's own valence band, and would leave the gap if it moved with that edge to HSE06's.", "The chemical potentials rest on energies at 0 K in r²SCAN, by our DFT code, of the elements, the host and any competing phases, each relaxed within its symmetry and searched for lower magnetic states in small cells. Those phases were picked from lists of known and predicted crystals by earlier calculations and learned potentials' estimates, so one may have been missed. Unmeasured cells that seem to be only the host with a little of the guest weren't counted."], "on HSE06": ["Our DFT code then relaxed the perfect cell and eight of the defect's structures in HSE06, on the same lattice. The perfect cell's atoms hardly moved. The valence-band top and the gap of 2.27 eV are HSE06's by our DFT code for the crystal's own cell, whose atoms were relaxed likewise, but on a k-mesh and with its symmetry kept. That hardly changed the gap.", "At each structure's end our DFT code searched for a lower electronic state, with the net spin free. The atoms were held in that search, so it can miss a state that is lower only once they have moved. For the states that count it found none more than 0.03 eV lower.", "With r²SCAN, VASP also relaxed the states that are stable or nearly so in a larger supercell, of 96 atoms whose images lie 13.9 Å apart, and corrected them likewise. That changed their energies by −0.09 eV at +2, +0.09 eV at +1, +0.07 eV at 0 and −0.05 eV at −1. HSE06 wasn't run in that cell, and its energies at those charges are given the same changes. A still larger cell might move a level by up to as much again, either way. Any other charge takes the change of the nearest one that was repeated without a trapped carrier. Where its own hole is spread and not trapped, that state takes the change of the one without it.", "Counting from the valence-band top, the study from r²SCAN's energies, in the same gap, has (+2/+1) at 0.05 eV; (+1/0) at 0.48 eV; (0/−1) at 0.98 eV.", "At a charge of −1, it has 2 Al at 2.56 Å and 2 In at 2.65 Å, where P had 2 Al at 2.39 Å and 2 In at 2.54 Å. At a charge of 0, with one unpaired electron and 31% of the atoms' spin on one Sn, it has 2 Al at 2.58 Å and 2 In at 2.76 Å, where P had 2 Al at 2.39 Å and 2 In at 2.54 Å. At a charge of +1, it has 2 Al at 2.60 Å and 2 In at 2.90 to 2.93 Å, where P had 2 Al at 2.39 Å and 2 In at 2.54 Å.", "At a charge of +3 it can rearrange, but the best such structure that was found misses being stable by 0.46 eV where it comes nearest: it has 2 Al at 2.68 to 2.80 Å, 2 P at 2.98 to 3.13 Å and 2 In at 3.20 to 3.27 Å, where P had 2 Al at 2.39 Å and 2 In at 2.54 Å, and lies 0.8 Å off the site, and one Al atom has moved 0.9 Å away from the defect's site.", "The defect's own relaxation in HSE06 gained 0.02 eV at +3, 0.04 eV at +2, 0.01 eV at +1, 0.01 eV at 0 and 0.01 eV at −1.", "The atoms then move, by 2.6 amu^½ Å in mass-weighted distance, and give 0.27 eV to phonons, so the emission peaks at 1.09 eV. Of that relaxation, 0.06 eV is the correction for the cell's size, mostly for the ions' polarisation beyond it. The motion and its forces are only those within the cell. By the forces that set off that motion, the phonons' mean energy is 29 meV, and so the Huang–Rhys factor is 9.3. That makes the band 0.21 eV wide at half its height in the cold, and 0.29 eV at 300 K. The two states' parabolas cross 1.1 eV up, which is the classical barrier to capture without light. Any error in HSE06's gap passes into these energies. Stiff modes rule the phonons' mean energy, so the Huang–Rhys factor is a lower bound. This hybrid's light, as it's calculated here, wasn't checked against measurement."], "on DD-RSH-CAM": ["Our DFT code then relaxed the perfect cell and eight of the defect's structures in DD-RSH-CAM, on the same lattice. The perfect cell's atoms moved by up to 0.01 Å, which gained 0.00 eV, and the defect's structures were given the same moves beforehand. The valence-band top and the gap of 2.38 eV are DD-RSH-CAM's by our DFT code for the crystal's own cell, whose atoms were relaxed likewise, but on a k-mesh and with its symmetry kept. That hardly changed the gap. DD-RSH-CAM's share of exact exchange falls from 100% at short range to 12% at long range, which is the inverse of the crystal's electronic permittivity, and is half way between at 0.4 Å.", "At each structure's end our DFT code searched for a lower electronic state, with the net spin free. The atoms were held in that search, so it can miss a state that is lower only once they have moved. For the states that count it found none more than 0.03 eV lower.", "With r²SCAN, VASP also relaxed the states that are stable or nearly so in a larger supercell, of 96 atoms whose images lie 13.9 Å apart, and corrected them likewise. That changed their energies by −0.09 eV at +2, +0.09 eV at +1, +0.07 eV at 0 and −0.05 eV at −1. DD-RSH-CAM wasn't run in that cell, and its energies at those charges are given the same changes. A still larger cell might move a level by up to as much again, either way. Any other charge takes the change of the nearest one that was repeated without a trapped carrier. Where its own hole is spread and not trapped, that state takes the change of the one without it.", "Counting from the valence-band top, the study from r²SCAN's energies, in HSE06's gap of 2.3 eV, has (+2/+1) at 0.05 eV; (+1/0) at 0.48 eV; (0/−1) at 0.98 eV. That puts (+2/+1) 2.21 eV, (+1/0) 1.79 eV and (0/−1) 1.29 eV below HSE06's conduction-band bottom.", "At a charge of −1, it has 2 Al at 2.57 Å and 2 In at 2.66 Å, where P had 2 Al at 2.39 Å and 2 In at 2.54 Å. At a charge of 0, with one unpaired electron and 31% of the atoms' spin on one Sn, it has 2 Al at 2.59 Å and 2 In at 2.79 Å, where P had 2 Al at 2.39 Å and 2 In at 2.54 Å. At a charge of +1, it has 2 Al at 2.61 Å and 2 In at 2.91 to 2.94 Å, where P had 2 Al at 2.39 Å and 2 In at 2.54 Å, and lies 0.3 Å off the site. At a charge of +2, with one unpaired electron and 33% of the atoms' spin on one Sn, it has 2 Al at 2.63 to 2.76 Å and 2 In at 2.97 to 3.01 Å, where P had 2 Al at 2.39 Å and 2 In at 2.54 Å, and lies 0.3 Å off the site.", "At a charge of +3 it can rearrange, but the best such structure that was found misses being stable by 0.29 eV where it comes nearest: it has 2 Al at 2.68 to 2.81 Å, 2 P at 2.97 to 3.12 Å and 2 In at 3.20 to 3.27 Å, where P had 2 Al at 2.39 Å and 2 In at 2.54 Å, and lies 0.8 Å off the site, and one Al atom has moved 0.9 Å away from the defect's site.", "The defect's own relaxation in DD-RSH-CAM gained 0.02 eV at +3, 0.03 eV at +2, 0.01 eV at +1, 0.00 eV at 0 and 0.01 eV at −1.", "Of that relaxation, 0.06 eV is the correction for the cell's size, mostly for the ions' polarisation beyond it. The motion and its forces are only those within the cell. By the forces that set off that motion, the phonons' mean energy is 28 meV, and so the Huang–Rhys factor is 10. That makes the band 0.21 eV wide at half its height in the cold, and 0.30 eV at 300 K. The two states' parabolas cross 0.96 eV up, which is the classical barrier to capture without light. Any error in DD-RSH-CAM's gap passes into these energies. Stiff modes rule the phonons' mean energy, so the Huang–Rhys factor is a lower bound. This hybrid's light, as it's calculated here, wasn't checked against measurement.", "That near the valence-band top, and at so high a charge, (+2/+1) may not lie in the gap at all, given the error of the correction for the cell's size."]}, "run_times": ["HSE06 single point, with a search for lower states, in our DFT code, 2 runs (48 atoms): 58 to 66 s each on 8 vCPUs (AMD EPYC, Intel Xeon).", "HSE06 relaxation, with a search for lower states, in our DFT code, 9 runs (48 atoms): 31 to 541 s each on 8 vCPUs (AMD EPYC, Intel Xeon).", "HSE06 band edges of the host in our DFT code (4 atoms): 3 s on 16 vCPUs (AMD EPYC).", "HSE06 relaxation of the host's own cell in our DFT code (4 atoms): 10 s on 8 vCPUs (Intel Xeon).", "HSE06 band edges of the host in our DFT code (4 atoms): 5 s on 8 vCPUs (AMD EPYC).", "DD-RSH-CAM single point, with a search for lower states, in our DFT code, 2 runs (48 atoms): 42 to 85 s each on 8 vCPUs (AMD EPYC).", "DD-RSH-CAM relaxation, with a search for lower states, in our DFT code, 9 runs (48 atoms): 56 to 1,086 s each on 8 vCPUs (AMD EPYC, Intel Xeon).", "DD-RSH-CAM band edges of the host in our DFT code (4 atoms): 5 s on 16 vCPUs (AMD EPYC).", "DD-RSH-CAM relaxation of the host's own cell in our DFT code (4 atoms): 28 s on 8 vCPUs (Intel Xeon).", "DD-RSH-CAM band edges of the host in our DFT code (4 atoms): 12 s on 8 vCPUs (Intel Xeon).", "HSE06 single point of a reference in our DFT code, 2 runs (2 to 4 atoms): 9 to 12 s each on 8 vCPUs (AMD EPYC).", "r²SCAN single point, with a search for lower states, in our DFT code, 5 runs (48 atoms): 23 to 64 s each on 8 vCPUs (AMD EPYC, Intel Xeon).", "r²SCAN single point of a reference in our DFT code, 2 runs (2 to 4 atoms): 3 to 5 s each on 8 vCPUs (AMD EPYC).", "G₀W₀ of the host in our DFT code (4 atoms): 7 s on 16 vCPUs (AMD EPYC).", "G₀W₀ of a doped supercell in our DFT code, 2 runs (48 atoms): 38 to 47 s each on 16 vCPUs (AMD EPYC)."]}